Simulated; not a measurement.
{"formula": "Nd2MoO6", "space_group": "I4_1/acd", "property": "dielectric response", "method": {"name": "r²SCAN perturbation theory, at 0 K", "program": "our DFT code", "known_error": "In our tests against measurements, in r²SCAN, electronic permittivities under 5, in transition metals' compounds, were typically 10% off (4 crystals), and static ones under 20 were 4% off (85, mostly measured at room temperature); in oxides with 4f in the core, three electronic ones were within 7% and four static ones under 30 were 1 to 22% off."}, "notes": ["The indices and the reflectance, at normal incidence, hold well below the gap and above the vibrations, and the polarisability is by Clausius and Mossotti's relation. A single permittivity is a mean over directions, and the single index and the reflectance follow from the mean electronic permittivity. The principal indices are listed lowest first, and the birefringence is their spread.", "Tensors have x along a and y in the plane of a and b, and a Born tensor is that of the atom at its site's listed position, with a row for each direction of the field. An element's sites are numbered in the structure's order.", "The listed frequencies are harmonic, at Γ and transverse, with each degenerate set given once. Stability away from Γ wasn't calculated.", "The remaining notes are on the crystal's structure and ground state.", "Nd is calculated as trivalent, with its 4f electrons held in the core, so their moment and levels are left out. Its PAW file is pslibrary's, regenerated with an added f projector that was set by agreement with VASP.", "The gap in r²SCAN is usually too narrow, but the 4f levels that are left out, above all Pr's and Tb's, can really lie inside a wide gap, and make the real one narrower still."], "values": {"static_permittivity": 13.9, "electronic_permittivity": 4.25, "ionic_permittivity": 9.67, "refractive_index": 2.06, "principal_refractive_indices": [2.061, 2.061, 2.063], "birefringence": 0.002, "reflectance_below_the_gap": 0.12, "electronic_polarisability_Å3_per_formula_unit": 15.9, "static_permittivity_tensor": [[14.9, 0, 0], [0, 14.9, 0], [0, 0, 12.1]], "electronic_permittivity_tensor": [[4.25, 0, 0], [0, 4.25, 0], [0, 0, 4.26]], "born_charges_e": [{"site": "Nd", "mean": 4.16, "tensor": [[4.22, 0.35, 0], [-0.49, 4.19, 0], [0, 0, 4.07]]}, {"site": "Mo", "mean": 4.82, "tensor": [[4.95, 0.01, 0], [-0.01, 4.95, 0], [0, 0, 4.56]]}, {"site": "O1", "mean": -2.63, "tensor": [[-2.82, 0, 0], [0, -2.82, 0.19], [0, 0.11, -2.26]]}, {"site": "O2", "mean": -1.97, "tensor": [[-1.91, 0.6, 0.81], [0.59, -1.95, -0.84], [0.86, -0.89, -2.04]]}], "infrared_active_frequencies_cm-1": [47, 80, 89, 114, 138, 151, 202, 235, 262, 292, 306, 310, 335, 346, 360, 392, 469, 762, 802, 851], "permittivity_that_each_adds": [0.01, 0.05, 2.99, 0.01, 0.07, 1.62, 0.0, 0.0, 0.0, 0.15, 1.35, 0.01, 1.05, 0.02, 0.96, 0.07, 0.63, 0.48, 0.0, 0.18], "other_optical_frequencies_cm-1": [64, 76, 107, 112, 126, 129, 130, 137, 137, 138, 138, 139, 140, 141, 184, 195, 204, 207, 225, 236, 264, 267, 267, 301, 308, 309, 313, 318, 325, 331, 340, 349, 365, 382, 382, 383, 435, 435, 443, 444, 489, 491, 556, 572, 572, 574, 574, 755, 755, 762, 802, 865, 866, 885, 885, 917], "highest_polar_longitudinal_frequency_cm-1": 917}, "structure": {"origin_choice": 2, "cell": {"a": 5.693, "c": 31.704}, "sites": [["Nd", "16d", 0, 0.25, 0.0381], ["Mo", "8a", 0, 0.25, 0.375], ["O", "16e", 0.2439, 0, 0.25], ["O", "32g", 0.1688, 0.0783, 0.8391]], "relaxed_in": "r²SCAN", "starting_structure": "a calculated one from the Materials Project"}, "ground_state": {"method": "r²SCAN", "program": "our DFT code", "energy_above_hull_meV_per_atom": 0, "magnetic_order_without_4f_moments": "none"}, "notes_on_the_results": {"notes": ["Of the 9.67 that the ions add to the mean permittivity, 2.99 comes from the vibration at 89 cm⁻¹ (kinetic energy 42% O, 30% Mo and 27% Nd), 1.62 from that at 151 cm⁻¹ (37% Mo, 35% Nd and 28% O) and 1.35 from that at 306 cm⁻¹ (93% O). The polar vibrations' mean frequency, weighted by what each adds and taken over inverse squares, is 140 cm⁻¹.", "The lowest optical vibration's kinetic energy is 80% Nd and 12% O, and the highest one's 77% O and 23% Mo.", "The structure's symmetry forbids piezoelectricity."]}, "run_times": {"this_property": ["Our DFT code, r²SCAN DFPT Γ-point phonons, permittivity and Born charges with their ground state (36 atoms, 25 k-points): 41 min on 16 vCPUs (Intel Xeon)."]}}